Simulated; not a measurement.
{"fragment": "CH3C", "formula": "C2H3", "face": "Al₃Ti(110)", "about": "Part of a network of reactions for the thermal atomic layer deposition of Al3Ti on itself. The slab was cut from the crystal at rev-vdW-DF2's lattice (a = 3.833, c = 8.610 Å), and is 8.1 Å thick, with its lowest 57% of atoms held and Al outermost. In rev-vdW-DF2 it had the lowest surface energy of 23 endings of 9 low-index faces that aren't polar, each in its smallest cell, at chemical potentials midway between those of the film's equilibria with its two neighbouring solids. In rev-vdW-DF2's tests of this slab with Cl, CO and an adatom, a finer k-mesh than the energies' moved an energy of adsorption by up to 0.03 eV (1.9%), a wider cell (where the site was the same) by 0.007 eV (0.5%), and more held layers by 0.07 eV (4.5%), where the percentages are of those energies' mean size.", "method": "Plane-wave PAW DFT. rev-vdW-DF2 made the structures and vibrations, from starts that learned potentials proposed, and r²SCAN+rVV10, optB88-vdW and RPBE are single points on those structures. optB88-vdW is close kin to rev-vdW-DF2, so their agreement shows little, and RPBE has no dispersion, so it binds large fragments too weakly. A star marks what is adsorbed. Each fragment is alone in its cell on a clean face, where a film that grows is crowded and rough. Energies are electronic, with no zero-point energy unless they say so. The slab is Al66Ti18, with its lowest 48 atoms held, in a cell of 1.40 nm² by 25 Å, with a dipole correction. Its k-mesh is 2×2 shifted for structures and 3×3 shifted for energies, which are extrapolated from a Gaussian smearing of 0.2 eV. Each energy had a search for lower electronic states. rev-vdW-DF2's also tested for a magnet, and the other methods have spin only where it found one. Free molecules and solids were relaxed in rev-vdW-DF2 too, in cells and meshes of their own, and each method has one cutoff for them and the slab. Atoms count as bonded within 1.22 times the sum of their covalent radii plus 0.1 Å, and hollows of different stacking aren't told apart. Wavenumbers are with the slab held still, so by the reduced mass the stretch of a bond to one of its atoms is too low, by up to about half where that atom is much the lighter.", "search": "The learned potential PET-MAD relaxed 40 starts, which were made by docking it at random sites. It then tried 16 changes to the lowest. Another learned potential relaxed 96 more starts. DFT relaxed 3 of the proposed structures.", "known_errors": ["Against 9 binding energies of H, O and small molecules on Ru, Rh and Ir, derived from measurements, the mean absolute error was 0.33 eV (29% of the mean size) in rev-vdW-DF2, 0.49 (43%) in r²SCAN+rVV10, 0.33 (29%) in optB88-vdW and 0.29 (25%) in RPBE. In rev-vdW-DF2, all of them were too strong. RPBE's error is mostly that of NH₃ and two alkanes, which it binds too weakly or not at all. In rev-vdW-DF2, 7 differences between them of over 0.2 eV (0.61 on average) were 25% off, and 100% had the right sign. So rev-vdW-DF2 missed our pass mark (0.2 eV and 25%, with differences under 50% off and 85% right in sign). Trends between faces are barely tested. No measured case had a halogen, a precursor or a large ligand, or was on Mo or a compound.", "A random 75 early fragments were searched again, about three times as hard and from another seed. In rev-vdW-DF2 that found a state over 0.1 eV lower (3% of a mean formation energy) in 6 of them, by at most 0.8 eV. The larger ones among them had had about 50 to 65 starts on PET-MAD, where later ones have 112."], "formation_energy_eV": {"reaction": "2 CH4(g) → CH3C* + 2.5 H2(g)", "rev-vdW-DF2": 1.9, "r²SCAN+rVV10": 2.18, "optB88-vdW": 1.82, "RPBE": 2.59, "range": "0.77 eV, 36% of their mean size (0.36 eV without RPBE)", "signs": "agree"}, "in_rev-vdW-DF2": {"bonded": "C to 2 Al and 1 Ti", "bonds_to_the_slab_Å": {"C1–Al(s)": [2.0, 2.0], "C1–Ti(s)": [2.07]}, "own_bonds_Å": {"C1–C2": 1.53, "C2–H3": 1.11, "C2–H4": 1.1, "C2–H5": 1.11}, "bader_charge_e": -1.74, "bader_charges_e": {"C1": -1.74, "C2": 0.03, "H3": -0.01, "H4": -0.01, "H5": -0.01}, "work_function_eV": {"clean": 4.3, "with_it": 4.21}, "d_band_centre_of_the_bonded_atoms_when_clean_eV": 1.23, "largest_move_of_a_slab_atom_Å": 0.21, "wavenumbers_cm-1": "134 159 168 342 366 424 969 986 1020 1339 1410 1425 2875 2921 2940", "poses_and_their_eV_above_it_on_the_structures_mesh": [["C to 2 Al and 1 Ti", 0.0], ["C to 3 Al and 1 Ti", 0.13]], "structure_Å": "C1 0.00 0.00 0.71; C2 0.00 0.48 2.15; H3 -0.89 1.11 2.36; H4 0.00 -0.33 2.90; H5 0.88 1.12 2.36; Ti(s) 0.00 0.99 -1.11; Al(s) -1.44 -1.25 0.09; Al(s) 1.44 -1.24 0.08"}, "run_times": ["a search for a fragment's poses with the learned potential PET-MAD (89 atoms): 131 s on 16 vCPUs (AMD EPYC).", "relaxations with a learned potential, and not DFT (89 atoms): 14 s on one shared H100.", "rev-vdW-DF2 relaxation of a slab, 4 runs (84 to 89 atoms): 22 to 182 s each on 16 vCPUs (AMD EPYC, Intel Xeon).", "rev-vdW-DF2 single point on a slab, with a search for lower electronic states, 3 runs (84 to 89 atoms): 16 to 228 s each on 16 vCPUs (AMD EPYC).", "r²SCAN+rVV10 single point on a slab, with a search for lower electronic states, 2 runs (84 to 89 atoms): 87 to 178 s each on 16 vCPUs (AMD EPYC, Intel Xeon).", "optB88-vdW single point on a slab, with a search for lower electronic states, 2 runs (84 to 89 atoms): 23 to 34 s each on 16 vCPUs (AMD EPYC).", "RPBE single point on a slab, with a search for lower electronic states, 2 runs (84 to 89 atoms): 21 to 26 s each on 16 vCPUs (AMD EPYC).", "rev-vdW-DF2 force constants of an adsorbate by finite differences in the DFT code (89 atoms): 357 s on 16 vCPUs (AMD EPYC)."]}